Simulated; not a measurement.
{"formula": "NbO", "space_group": "Pm-3m", "property": "surface energy and work function", "of": {"face": "(1 1 0)", "terminations": ["NbO, with Nb2O2 at 1.49 Å beneath it as cut", "Nb2O2, with NbO at 1.49 Å beneath it as cut"]}, "method": {"name": "r²SCAN on a slab", "program": "dft", "known_error": "In our r²SCAN tests, work functions were 0.2 eV too low on average and up to 0.7 (37 faces of 16 crystals), and five elements' mean surface energies within 21% of measurement; compounds' are untested."}, "notes": ["The surface stress is rough: in our test on one face of a metal, it went from 0.8 to 1.9 N/m with the mesh and the thickness.", "The cut breaks 23.9 Nb–Nb (2.98 Å) and 15.9 Nb–O (2.11 Å) bonds per nm², for the two new faces together.", "The slab's two sides differ, so its energy and stress are their means, and any pair of numbers is in the order of the terminations.", "The slab is bare and stoichiometric. A learned potential (PET-OMat) chose its cut and starting positions, from which r²SCAN relaxed it, with its middle held. A reconstruction may have been missed, and no other thickness was tried."], "values": {"mean_surface_energy_J_per_m2": 2.53, "work_function_eV": [3.05, 3.21], "mean_tensile_surface_stress_averaged_over_directions_N_per_m": 1.5, "outer_atoms_move_out_from_slab_middle_A": [{"Nb": -0.19, "O": -0.19}, {"Nb": -0.1, "O": 0.04}]}, "structure": {"cell": {"a": 4.218}, "sites": [["Nb", "3c", 0, 0.5, 0.5], ["O", "3d", 0.5, 0, 0]], "relaxed_in": "r²SCAN", "starting_structure": "a measured one from the Crystallography Open Database", "slab": {"atoms": 30, "thickness_A": 14.9, "surface_cell": {"a": 4.22, "b": 5.96, "gamma": 90.0}}}, "ground_state": {"method": "r²SCAN", "program": "dft", "energy_above_hull_meV_per_atom": 0, "magnetic_order": "none"}, "notes_on_the_results": {"notes": ["Another cut of this face gives 2.25 J/m²."]}, "run_times": {"this_property": ["The learned potential PET-OMat, screening and relaxations of candidate slabs, 3 runs (at most 112 atoms): from 41 s (1 face) to 1.7 min (7 faces) on 16 vCPUs, summing to 3.2 min.", "r²SCAN relaxation in a fixed cell, 4 runs (cell with vacuum): from 29 s (24 atoms, 81 k-points, 4 steps) to 7.8 min (60 atoms, 28 k-points, 6 steps) on 16 vCPUs, summing to 16 min.", "r²SCAN single point, 5 runs: from 23 s (12 atoms, 1,620 k-points) to 5.0 min (60 atoms, 60 k-points, cell with vacuum) on 16 vCPUs, summing to 8.8 min.", "r²SCAN single point, 2 runs (6 atoms): 14 s (2,704 k-points) and 39 s (2,860 k-points) on 4 vCPUs (AMD EPYC).", "Together these used 7.4 vCPU-hours.", "These runs were for 4 cuts of its faces together."]}}